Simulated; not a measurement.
{"step": "the O vacancy + H₂ → 2 H on its cations", "site": "a vacancy of O", "place": "6.2 Å into the amorphous Al₂O₃ from interface 1, monolayer MoS₂ under amorphous Al₂O₃", "stack": "amorphous Al₂O₃ on monolayer MoS₂", "series": ["the reactions of one O vacancy (at O147, a vacancy of O) in a stack of amorphous Al₂O₃ on monolayer MoS₂, by the reagent", "the step the O vacancy + H₂ → 2 H on its cations, at the O vacancy of amorphous Al₂O₃ in a stack of amorphous Al₂O₃ on monolayer MoS₂, by its depth at interface 1, monolayer MoS₂ under amorphous Al₂O₃"], "model": "The clean cell has 210 atoms and is 12.7 × 11.0 Å in the plane. It repeats 6 Å of monolayer MoS₂ and 13 Å of amorphous Al₂O₃, with no vacuum. The periodic stack alternates unstrained monolayer MoS₂ with amorphous Al₂O₃, whose outermost O atoms are 11 Å apart, across van der Waals gaps. The oxide's faces have 2.9 hydroxyl groups per nm². The oxide was melted and quenched alone, between flat walls, on the learned potential NEP89, and then annealed on the learned potential PET-MAD, while a restraint kept the film from polarising along the normal. This one was chosen from 8 that r²SCAN+rVV10 relaxed, by their energies, gaps, built-in fields and odd coordinations. r²SCAN+rVV10 aged it by keeping whichever of 168 local disturbances lowered it, and relaxed its atoms and its period. It is one model of many possible local structures. The disorder of so small a cell leaves a built-in field of about 0.4 V/nm in the film, in HSE06, which shifts its levels with depth.", "method": "Plane-wave PAW DFT in our DFT code, with waves that fade out about a cutoff of 510 eV and end at 561, the one k-point (¼, ¼, ¼) and 0.01 eV of Gaussian smearing. A model of springs sketched routes for this step, with its possible partners and the sides from which they meet. A learned potential followed those, and proposed 3 routes. The meta-GGA r²SCAN took a single point at each one's top, and relaxed the ends of the lowest 2, with all atoms free in a fixed lattice. It ran a climbing-image nudged elastic band of five inner images on 2 of them, and the one with about the lowest top is given, with a preference for the named bonds and for low ends. The screened hybrid HSE06 then relaxed that route's ends and band again. The values in the double range-separated hybrid HISS are single points on HSE06's structures. The values in the GGA RPBE are single points on r²SCAN's structures. In this stack r²SCAN has rVV10 and HSE06 has D3(BJ), and the others have no dispersion. The periodic images of each stage's fitted dipole are removed by this study's own model of layered dielectrics. In the model that corrects for periodic images, the sheet has its bulk crystal's permittivities over one layer's spacing, and a further 0.6 Å of vacuum, with smoothed edges, parts it from the insulator on each side. That width was fitted to the far atoms' potentials in 58 charged states of such stacks with glasses, and in five with h-BN. Every functional's start, top and end were solved with a search for lower electronic states. This is one step at one site of one model, and another mechanism can be lower. The energies have no vibrations, tunnelling or temperature.", "known_errors": "Against 10 measured activation energies of H₂'s reaction with dangling bonds and of the H's loss, with zero-point terms, HSE06 was 0.35 eV off on average (16% of their size). That missed our marks, but beat predicting no change between like cases. The others' mean misses were: HISS 0.36 eV (17%), r²SCAN 0.39 eV (18%). At the Si and Ge of a channel, its barriers counted from H₂ in the gas were on average 0.33 eV too low (21%), and its energies to free an H atom 0.48 eV too high (18%). Some of the measured barriers count from H₂ dissolved in the oxide, which could move that first error by 0.1 eV (6%) either way. Those are all in Si, SiGe, SiC or SiO₂, and no other material's, passivant's or step's energy was checked. In 162 cases drawn at random, a wider search from another seed found a top over 0.1 eV lower in r²SCAN for 11, by up to 1.05 eV (65% of its barrier). In 124 cases, VASP's r²SCAN barrier on the same structures differed by 0.01 eV on average (0.9%). A site alone was relaxed once from the clean stack's structure, with no search for lower forms. ", "notes": ["In HSE06 and r²SCAN an atom over 5 Å away moves by over 0.4 Å between the ends, so the energies may include a change in the stack itself.", "In HSE06 the path from the start has to climb at least 0.99 eV out of a well past the top, which is more than its barrier. So no rate is given that way.", "In HSE06 the path passes a well of at least 0.99 eV, so it is more than one step, and only one of its tops was climbed.", "In r²SCAN the start's H₂ is stretched, so it is bound to the site and not free.", "In r²SCAN the path from the start has to climb at least 0.87 eV out of a well past the top, which is more than its barrier. So no rate is given that way.", "In r²SCAN the path passes a well of at least 0.87 eV, so it is more than one step, and only one of its tops was climbed."], "conventions": "The reaction energy is the end's less the start's. Each is this route's own local minimum, with the reactants or the products side by side, and their lowest form can lie well under it. Atoms keep their numbers in the clean stack, but for added ones and the site's own H, which follow those, and z runs across the layers. Each near atom is given in one periodic image, so a bond may cross the cell's edge. An IAO charge is an atom's charge in our DFT code's intrinsic atomic orbitals.", "bonds_in_HSE06": {"broken": ["Al49–O129", "Al76–H212", "Al79–O112", "Al99–O135", "Al99–O137", "Al100–O145", "Al107–O128", "H211–H212"], "formed": ["Al58–O141", "Al64–O137", "Al67–O173", "Al75–O133", "Al75–H211", "Al79–H212", "Al89–H212", "Al93–O112", "Al108–O135"]}, "barrier_eV": {"HSE06": 0.16, "HISS": 0.19, "r²SCAN": 0.09, "RPBE": 0.13}, "reverse_barrier_eV": {"HSE06": 2.92, "HISS": 3.2, "r²SCAN": 2.9, "RPBE": 2.63}, "reaction_energy_eV": {"HSE06": -2.76, "HISS": -3.02, "r²SCAN": -2.8, "RPBE": -2.5}, "eV over the neutral site alone and H₂ in the gas": {"start": {"HSE06": 0.59, "HISS": 0.79, "r²SCAN": 0.69, "RPBE": 1.18}, "top": {"HSE06": 0.75, "HISS": 0.98, "r²SCAN": 0.78, "RPBE": 1.31}, "end": {"HSE06": -2.16, "HISS": -2.22, "r²SCAN": -2.12, "RPBE": -1.31}}, "agreement_of_the_functionals": {"spread_of_the_barrier": "0.10 eV, or 62% of HSE06's barrier", "all_give_the_reaction_energy_one_sign": true}, "paths": {"HSE06": {"distance_along_it_angstrom": [0.0, 0.87, 2.4, 4.65, 6.31, 8.35, 10.0], "uncorrected_energy_eV": [0.0, 0.16, -1.48, -0.5, -0.79, -2.47, -2.76], "lengths_angstrom": {"Al49–O129": [2.19, 2.14, 2.11, 2.42, 2.49, 2.47, 2.51], "Al58–O141": [2.84, 2.81, 2.76, 2.74, 2.75, 2.75, 2.1], "Al64–O137": [2.51, 2.5, 2.5, 2.35, 2.13, 2.09, 2.01], "Al67–O173": [2.69, 2.65, 2.56, 2.63, 2.6, 2.55, 2.23], "Al75–O133": [2.54, 2.51, 2.25, 2.59, 2.82, 2.43, 2.0], "Al75–H211": [3.22, 2.91, 2.92, 2.05, 1.94, 1.72, 1.78], "Al76–H211": [1.88, 1.71, 1.58, 1.58, 1.91, 2.41, 2.36], "Al76–H212": [1.84, 1.85, 2.49, 3.11, 2.89, 3.58, 3.69], "Al79–O112": [1.85, 1.85, 1.81, 1.92, 1.96, 2.18, 2.54], "Al79–H212": [2.64, 2.29, 2.05, 1.81, 1.72, 1.6, 1.59], "Al89–H212": [3.95, 3.72, 3.58, 3.09, 2.79, 1.81, 1.74], "Al93–O112": [3.05, 3.04, 3.04, 2.98, 2.79, 2.43, 2.18], "Al99–O135": [2.1, 2.05, 2.0, 2.62, 2.8, 2.78, 2.88], "Al99–O137": [2.01, 2.01, 2.02, 2.08, 2.27, 2.34, 2.56], "Al100–O145": [2.11, 2.09, 2.05, 2.7, 2.31, 2.64, 2.75], "Al107–O128": [2.12, 2.19, 2.24, 2.22, 2.38, 2.45, 2.79], "Al108–O135": [2.39, 2.42, 2.44, 2.17, 2.08, 2.09, 2.07], "H211–H212": [0.77, 0.96, 2.26, 1.81, 1.98, 2.53, 2.58]}}, "r²SCAN": {"distance_along_it_angstrom": [0.0, 0.71, 2.34, 4.22, 5.99, 7.97, 9.71], "uncorrected_energy_eV": [0.0, 0.09, -1.51, -0.65, -0.87, -2.46, -2.8], "lengths_angstrom": {"Al49–O129": [2.17, 2.13, 2.12, 2.39, 2.44, 2.43, 2.51], "Al58–O141": [2.82, 2.8, 2.74, 2.69, 2.72, 2.75, 2.1], "Al64–O137": [2.53, 2.52, 2.49, 2.34, 2.21, 2.15, 2.02], "Al67–O173": [2.7, 2.66, 2.58, 2.62, 2.61, 2.58, 2.27], "Al75–O133": [2.54, 2.51, 2.29, 2.55, 2.83, 2.47, 2.01], "Al75–H211": [3.21, 2.94, 2.86, 2.08, 1.89, 1.71, 1.78], "Al76–H211": [1.88, 1.72, 1.58, 1.58, 2.0, 2.44, 2.37], "Al76–H212": [1.84, 1.85, 2.55, 3.08, 2.89, 3.58, 3.72], "Al79–O112": [1.86, 1.85, 1.82, 1.93, 1.94, 2.13, 2.51], "Al79–H212": [2.6, 2.31, 2.03, 1.8, 1.73, 1.61, 1.6], "Al89–H212": [3.97, 3.77, 3.59, 3.16, 2.82, 1.84, 1.75], "Al93–O112": [3.06, 3.05, 3.04, 2.98, 2.88, 2.54, 2.2], "Al99–O135": [2.1, 2.07, 2.03, 2.63, 2.74, 2.74, 2.9], "Al99–O137": [2.0, 2.01, 2.03, 2.09, 2.18, 2.26, 2.56], "Al100–O145": [2.12, 2.09, 2.14, 2.63, 2.22, 2.58, 2.73], "Al107–O128": [2.12, 2.17, 2.22, 2.24, 2.34, 2.4, 2.75], "Al108–O135": [2.4, 2.43, 2.41, 2.18, 2.12, 2.12, 2.09], "H211–H212": [0.78, 0.94, 2.24, 1.83, 1.99, 2.55, 2.59]}}}, "hydrogen's_vibrations_in_r²SCAN": {"moving_atoms_with_all_others_held": ["H211", "H212"], "harmonic_modes_per_cm": {"start": [367, 575, 786, 1029, 1334, 3665], "top": ["425i", 825, 1160, 1250, 1534, 1899], "end": [777, 827, 913, 1218, 1273, 2029], "H₂ in the gas": [4437]}, "zero_point_energy_to_add_eV": {"barrier": {"H": -0.067, "D": -0.048}, "top_over_H₂_in_the_gas": {"H": 0.14, "D": 0.1}, "reverse_barrier": {"H": -0.023, "D": -0.016}, "reaction_energy": {"H": -0.045, "D": -0.031}}}, "rates": {"about": "Estimates as (kT/h) exp(−barrier/kT), with any zero-point term above, and with no entropy or tunnelling. They are for atoms that already lie as at that end, so the supply of a reactant isn't in them. A barrier under 0.15 eV has none, nor has a path with no top between its ends, or an end that is held or that lies over a dip. The isotope ratio is from the harmonic partition functions of the modes above. An error of 0.1 eV is a factor of 18 at 125 °C, and of 6 at 400 °C.", "reverse at 125 °C": {"log10_per_second": {"HSE06": -23.8, "HISS": -27.3, "r²SCAN": -23.5, "RPBE": -20.1}, "spread_in_decades": 7.2, "rate_over_that_with_D_for_every_moving_H": 1.4}, "reverse at 400 °C": {"log10_per_second": {"HSE06": -8.5, "HISS": -10.6, "r²SCAN": -8.4, "RPBE": -6.4}, "spread_in_decades": 4.2, "rate_over_that_with_D_for_every_moving_H": 1.4}}, "electrons_in_HSE06": {"gap of monolayer MoS₂, eV": 2.12, "start": {"iao_charges": {"H211": 0.04, "H212": 0.08, "Al75": 0.93, "Al79": 1.01, "Al76": 1.2}, "localised orbitals over the valence edge of monolayer MoS₂": [{"eV": 1.46, "spin": "both", "filling": 1.0, "largest_shares": {"Al75": 0.27, "Al79": 0.18, "H212": 0.1, "O112": 0.06}}]}, "top": {"iao_charges": {"H211": -0.12, "H212": 0.04, "Al75": 0.96, "Al79": 1.11, "Al76": 1.19}, "localised orbitals over the valence edge of monolayer MoS₂": [{"eV": 1.76, "spin": "both", "filling": 1.0, "largest_shares": {"H212": 0.2, "Al75": 0.19, "H211": 0.18, "Al79": 0.1}}]}, "end": {"iao_charges": {"H211": -0.27, "H212": -0.25, "Al75": 1.23, "Al79": 1.19, "Al76": 1.34}}}, "ends_in_HSE06": {"start": [{"atom": "H211", "bonds_angstrom": {"H212": 0.769}}, {"atom": "H212", "bonds_angstrom": {"H211": 0.769, "Al76": 1.845}, "bond_angles_degrees": [80.8]}, {"atom": "Al75", "bonds_angstrom": {"O181": 1.817, "O117": 1.842, "O145": 1.877}, "bond_angles_degrees": [89.2, 92.5, 112.0]}, {"atom": "Al79", "bonds_angstrom": {"O148": 1.799, "O150": 1.827, "O112": 1.854, "O128": 2.075}, "bond_angles_degrees": [81.3, 81.8, 94.4, 104.3, 104.3, 150.1]}, {"atom": "Al76", "bonds_angstrom": {"O140": 1.798, "H212": 1.845, "O159": 1.845, "O182": 1.864, "O150": 1.899}}], "end": [{"atom": "H211", "bonds_angstrom": {"Al75": 1.775}}, {"atom": "H212", "bonds_angstrom": {"Al79": 1.592, "Al89": 1.742}, "bond_angles_degrees": [121.3]}, {"atom": "Al75", "bonds_angstrom": {"H211": 1.775, "O145": 1.808, "O181": 1.809, "O117": 1.857, "O133": 2.002}}, {"atom": "Al79", "bonds_angstrom": {"H212": 1.592, "O150": 1.781, "O128": 1.79, "O148": 1.811}, "bond_angles_degrees": [87.2, 96.4, 99.6, 108.6, 113.6, 149.0]}, {"atom": "Al76", "bonds_angstrom": {"O140": 1.784, "O159": 1.806, "O182": 1.815, "O150": 1.846}, "bond_angles_degrees": [88.0, 90.2, 97.4, 106.7, 121.3, 156.3]}]}, "near_atoms_in_HSE06_angstrom": {"start": {"H212": [0.43, 0.5, -0.07], "H211": [0.78, 1.06, -0.46], "Al76": [0.81, -0.43, -1.62], "Al75": [-1.97, -0.29, 0.55], "Al79": [0.48, -2.02, 0.72], "O150": [1.83, -1.33, -0.3], "O181": [-1.89, 1.47, 0.11], "O182": [-0.49, 0.67, -2.38], "O151": [1.58, 1.87, 1.42], "O133": [-0.77, 0.55, 2.63], "Al87": [-1.44, 1.99, -1.6], "O140": [0.37, -1.98, -2.41], "O112": [-0.46, -2.08, 2.32], "O135": [-0.02, 2.95, -0.99], "Al62": [0.45, 1.76, 2.75], "O159": [2.37, 0.36, -2.21], "O117": [-3.38, -0.48, -0.61], "Al61": [0.87, 3.39, 0.52], "Al60": [-1.01, -2.97, -1.67], "O148": [0.0, -3.53, -0.13], "Al89": [0.03, -0.83, 3.63], "Al98": [-2.18, 2.72, 1.3], "O145": [-3.05, -0.59, 2.06], "O195": [-2.33, -3.16, -0.35], "O156": [1.36, 0.42, 3.84], "Al103": [3.3, 1.88, -1.46], "O128": [1.7, -3.33, 1.75], "Al59": [-3.59, -2.17, -1.11], "O127": [0.91, -0.39, -4.52], "Al100": [-2.35, -2.11, 3.35], "Al93": [-1.58, -4.39, 0.67], "Al88": [0.91, -2.16, -4.12], "O129": [-1.82, 3.64, -2.6], "Al107": [0.24, -3.58, 3.27], "O138": [1.15, -2.21, 4.23], "Al108": [1.85, 4.23, -1.74], "Al101": [1.17, -4.76, 0.72], "Al99": [-0.71, 4.79, -1.71], "Al67": [3.53, -3.62, 1.62], "O137": [0.66, 4.49, -3.14], "Al49": [-3.92, 3.15, -2.97], "Al64": [-1.41, 3.7, -4.34], "O173": [5.5, -4.27, -0.1], "O141": [2.81, -3.93, 5.8], "Al58": [4.62, -4.89, 3.83]}, "top, those over 0.1 Å from the start": {"H212": [0.0, 0.0, 0.0], "H211": [0.6, 0.69, -0.27], "Al76": [0.87, -0.34, -1.6], "Al79": [0.59, -2.08, 0.76]}, "end, those over 0.1 Å from the start": {"H212": [1.11, -0.99, 1.91], "H211": [-0.59, -0.81, -0.01], "Al76": [0.97, -0.33, -1.71], "Al75": [-2.02, -0.04, 0.72], "Al79": [1.05, -2.11, 0.78], "O150": [1.98, -1.21, -0.44], "O181": [-1.83, 1.65, 0.1], "O151": [1.58, 1.77, 1.4], "O133": [-0.84, 0.39, 2.27], "Al87": [-1.2, 2.09, -1.54], "O140": [0.44, -1.89, -2.38], "O112": [-0.89, -2.47, 2.39], "O135": [0.47, 2.67, -1.02], "Al62": [0.37, 1.61, 2.66], "O159": [2.49, 0.47, -2.27], "O117": [-3.3, -0.34, -0.6], "Al61": [1.0, 3.28, 0.53], "Al60": [-0.95, -2.78, -1.56], "O148": [0.12, -3.42, -0.05], "Al89": [0.0, -1.0, 3.26], "Al98": [-2.18, 2.81, 1.35], "O145": [-3.26, -0.34, 1.99], "O195": [-2.21, -2.85, -0.19], "O156": [1.19, 0.35, 3.83], "Al103": [3.37, 1.96, -1.48], "O128": [1.99, -3.4, 1.59], "Al59": [-3.55, -2.04, -1.01], "O127": [1.0, -0.32, -4.48], "Al100": [-2.32, -2.35, 3.62], "Al93": [-1.48, -4.0, 0.96], "Al88": [1.0, -2.08, -4.1], "O129": [-1.49, 3.79, -2.29], "Al107": [0.01, -3.77, 3.52], "O138": [1.08, -2.4, 4.09], "Al108": [1.75, 4.12, -1.78], "Al101": [1.26, -4.83, 0.76], "Al99": [-0.83, 5.21, -1.46], "Al67": [3.84, -3.7, 1.45], "O137": [0.77, 4.51, -3.34], "Al49": [-3.86, 3.28, -2.94], "Al64": [-1.02, 3.91, -4.05], "O173": [5.46, -4.19, 0.01], "O141": [3.05, -4.12, 5.38], "Al58": [4.43, -4.86, 3.98]}}, "other_routes_in_r²SCAN": ["Its top lies 0.00 eV over the given one's."], "run_times": ["r²SCAN relaxation in our DFT code (210 atoms): 71 s on 16 vCPUs (AMD EPYC).", "r²SCAN single point with a search for lower states in our DFT code, 5 runs (209 to 211 atoms): 210 to 796 s each on 16 vCPUs (AMD EPYC, Intel Xeon).", "sketches of the reaction's routes from a model of springs: 5 s on 2 vCPUs (AMD EPYC).", "searches for saddles and their ends with a learned potential, and not DFT (211 atoms): 55 s on one shared H100.", "r²SCAN single point in our DFT code, 3 runs (211 atoms): 49 to 116 s each on 16 vCPUs (AMD EPYC, Intel Xeon).", "r²SCAN relaxation of a reaction's end in our DFT code, 5 runs (209 to 211 atoms): 140 to 499 s each on 16 vCPUs (AMD EPYC, Intel Xeon).", "r²SCAN elastic band in our DFT code, 2 runs (211 atoms): 1,521 to 1,589 s each on 16 vCPUs (Intel Xeon).", "HSE06 relaxation in our DFT code (210 atoms): 489 s on 16 vCPUs (AMD EPYC).", "HSE06 single point with a search for lower states in our DFT code (210 atoms): 40 s on one H200.", "HSE06 relaxation of a reaction's end in our DFT code, 2 runs (211 atoms): 501 to 869 s each on 16 vCPUs (AMD EPYC 9755, Intel Xeon).", "HSE06 elastic band in our DFT code (211 atoms): 4,371 s on 16 vCPUs (AMD EPYC).", "HSE06 single point with a search for lower states in our DFT code, 4 runs (209 to 211 atoms): 34 to 35 s each on one H100.", "HSE06 relaxation of a reaction's end in our DFT code (209 atoms): 19 s on one H100.", "HISS single point with a search for lower states in our DFT code, 4 runs (209 to 211 atoms): 57 to 59 s each on one H100.", "HISS single point with a search for lower states in our DFT code (210 atoms): 93 s on one H200.", "RPBE single point with a search for lower states in our DFT code, 5 runs (209 to 211 atoms): 85 to 250 s each on 16 vCPUs (AMD EPYC, Intel Xeon).", "r²SCAN displacements of hydrogen in our DFT code, 3 runs (211 atoms): 237 to 367 s each on 16 vCPUs (AMD EPYC, Intel Xeon)."]}